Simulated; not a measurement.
{"formula": "RbCuGaF6", "space_group": "C2", "property": "orbital make-up of the electronic states", "method": {"name": "r²SCAN+U (U = 3 eV on Cu), with Löwdin's projections of the states", "program": "our DFT code", "known_error": "In our tests on eleven compounds of Cr to Ni, VASP's U, which acts on other orbitals than our DFT code's, gave the d states 1 to 9 points more of the valence edge, in one made the lowest empty state another band's, and moved the d states' centre up by up to 0.4 eV and the anion's p down by up to 0.6 in the five where those were compared, while another choice of orbitals often changes a share by 10 to 60% of itself."}, "notes": ["Our DFT code projects the states on free atoms' orbitals, made orthogonal by Löwdin's method, and our own script averages over energy, so counts and shares are approximate.", "A shell's centre is the mean energy of the middle 80% of its filled states, over all its element's atoms, and its marks are the means around their 10% and 90% points. Its count includes its share of the bonds, so a formally empty shell has one too.", "What a shell has below the lowest energy that is counted, as in the 2s bands of N, O and F, is left out, so its count can be short.", "Energies are from the valence-band top, and states are counted down to −12 eV, or −17 for Rb 4p and Ga 4s. A shell may have gaps between its marks, so its centre is a mean and needn't be a level. Weight in a distant band can pull a mark far out, and the centre too.", "The U lowers the filled states of the shell that it acts on and raises the empty ones, so these figures depend on its size.", "The shares of the highest filled and the lowest empty state are means over any states that are degenerate with them. Those within 0.3 eV can differ, since a flatter band nearby can outweigh that state.", "The rest of the states lies in shells that aren't named, such as most elements' outer s, or in no orbital, as between the atoms. Most metals' empty p shells aren't projected on, so their neighbours' counts and shares take in part of that weight.", "These states are calculated without spin–orbit coupling, which would split Rb 4p.", "The remaining notes are on the crystal's structure and ground state.", "In our tests on five chlorides and bromides, the gap in r²SCAN with a U was up to 1.5 eV too narrow. We have tested no fluoride, whose gap may be several eV too narrow.", "r²SCAN+U can choose the wrong magnetic order, or give one to a crystal that really has none."], "caution": "The crystal's structure or ground state is in some doubt; see the notes after the results.", "values": {"filled_shells": {"Rb 4p": {"electrons_per_atom": 6.0, "centre_eV": -7.55, "lower_mark_eV": -7.6, "upper_mark_eV": -7.1}, "Cu 3d": {"electrons_per_atom": 9.1, "centre_eV": -2.8, "lower_mark_eV": -5.2, "upper_mark_eV": -0.7}, "Ga 4s": {"electrons_per_atom": 0.4, "centre_eV": -6.0, "lower_mark_eV": -6.3, "upper_mark_eV": -4.6}, "Ga 4p": {"electrons_per_atom": 0.5, "centre_eV": -4.11, "lower_mark_eV": -5.1, "upper_mark_eV": -2.4}, "F 2p": {"electrons_per_atom": 5.6, "centre_eV": -2.83, "lower_mark_eV": -4.9, "upper_mark_eV": -1.5}}, "shares_within_0.3_eV_of_the_valence_band_top_percent": {"Cu 3d": 55, "F 2p": 42, "the rest": 2}, "shares_within_0.3_eV_of_the_conduction_band_bottom_percent": {"Cu 3d": 80, "F 2p": 18, "the rest": 2}, "shares_of_the_highest_filled_state_percent": {"Cu 3d": 54, "F 2p": 44, "the rest": 2}, "shares_of_the_lowest_empty_state_percent": {"Cu 3d": 80, "F 2p": 16, "Ga 4p": 1, "the rest": 3}, "other_spins_edge_below_the_valence_band_top_eV": 0.57, "other_spins_edge_above_the_conduction_band_bottom_eV": 2.39, "top_and_bottom_have_opposite_spins": false}, "structure": {"cell": {"a": 5.384, "b": 8.874, "c": 6.091, "beta": 91.84}, "sites": [["Rb", "2a", 0, 0, 0], ["Cu", "2b", 0, 0.6779, 0.5], ["Ga", "2b", 0, 0.3413, 0.5], ["F", "4c", 0.1177, 0.5093, 0.6758], ["F", "4c", 0.1595, 0.2092, 0.6937], ["F", "4c", 0.1975, 0.828, 0.66]], "relaxed_in": "r²SCAN+U (U = 3 eV on Cu)", "starting_structure": "a calculated one from the Alexandria database"}, "ground_state": {"method": "r²SCAN+U", "program": "our DFT code", "energy_above_hull_meV_per_atom": 34, "magnetic_order": "ferromagnetic", "kind_of_order_is_decided_in_this_method": false}, "repeats": [{"of": "the analysis of the shells", "report": ["Our own script projected VASP's r²SCAN+U states of our DFT code's structure on free atoms' orbitals, made orthogonal by Löwdin's method, so counts and shares are approximate.", "VASP can't search for the lowest filling of the d orbitals, so it was started from the one that our DFT code found, and kept that.", "Filled states per atom, of the shells that this analysis covers, with their centre, and in brackets their mean energies around the 10% and the 90% mark: Rb 4p, 6.0 electrons at −7.71 eV (−7.76 to −7.26); Cu 3d, 9.1 electrons at −2.53 eV (−5.06 to −0.70); Ga 4s, 0.4 electrons at −6.16 eV (−6.36 to −4.86); Ga 4p, 0.5 electrons at −4.27 eV (−5.11 to −2.51); F 2p, 5.7 electrons at −2.97 eV (−5.04 to −1.63).", "Energies are from the valence-band top, and states are counted down to −12 eV, or −17 for Rb 4p and Ga 4s. A shell may have gaps between its marks, and a little weight in a distant band can pull either one far out.", "The highest energy at which Rb 4p holds most of the states is −7.60 eV, and the next band begins 1.20 eV above that.", "VASP's U acts on other orbitals than our DFT code's. In our tests on eleven crystals it gave the metal's d states 1 to 9 percentage points more of the valence edge, and in one the lowest empty state was another band's. It put the d states' centre up to 0.4 eV higher in the five where that was compared, and in two of those the anion's p centre 0.3 to 0.6 eV lower."]}, {"of": "the analysis of the band edges", "report": ["Our own script projected VASP's r²SCAN+U states of our DFT code's structure on free atoms' orbitals, made orthogonal by Löwdin's method, so counts and shares are approximate.", "VASP can't search for the lowest filling of the d orbitals, so it was started from the one that our DFT code found, and kept that.", "States within 0.3 eV of the valence-band top: 61% Cu 3d and 37% F 2p. The highest filled state itself is 59% Cu 3d and 39% F 2p.", "States within 0.3 eV of the conduction-band bottom: 81% Cu 3d and 16% F 2p. The lowest empty state itself is 82% Cu 3d, 15% F 2p, 1% Ga 4p and 3% in other orbitals.", "The analysis covers only Cu 3d, Ga 4s, Ga 4p and F 2p, so any other shell, such as the s of Rb and Cu, counts among the other orbitals, however large its part.", "The other spin's edge lies 0.64 eV below the top and 2.03 eV above the bottom. The top and the bottom have the same spin.", "VASP's U acts on other orbitals than our DFT code's. In our tests on eleven crystals it gave the metal's d states 1 to 9 percentage points more of the valence edge, and in one the lowest empty state was another band's. It put the d states' centre up to 0.4 eV higher in the five where that was compared, and in two of those the anion's p centre 0.3 to 0.6 eV lower."]}], "notes_on_the_results": {"notes": ["The highest energy at which Rb 4p holds most of the states is −7.43 eV, and the next band begins 1.10 eV above that.", "The remaining notes are on the crystal's structure and ground state.", "The crystal lies 34 meV per atom above another structure of this formula, one built by analogy with a form of RbCuAlF₆, in space group Pnma.", "The magnetic order is undecided, since the lowest states are too close to rank with confidence.", "The electrons with a U may settle in several states, and this is the lowest that a search found in this cell."]}, "run_times": {"this_property": ["Our DFT code, r²SCAN+U single point with density of states (9 atoms, 144 k-points, 1,296-point k-mesh for the density of states, spin-polarised): 96 s on 16 vCPUs (Intel Xeon)."]}}